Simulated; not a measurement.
{"formula": "CsCoF3", "space_group": "C2/m", "property": "altermagnetism and spin splitting", "method": {"name": "r²SCAN+U (U = 2.3 eV on Co)", "program": "dft", "known_error": "Its classing of a given order agreed with a second analysis for all 137 antiferromagnets in our tests, so it is as sure as the calculated order and structure."}, "notes": ["The remaining notes are on the crystal's structure and ground state.", "In our tests on five chlorides and bromides, the gap in r²SCAN with a U was up to 1.5 eV too narrow. We have tested no fluoride, whose gap may be several eV too narrow.", "r²SCAN+U can choose the wrong magnetic order, or give one to a crystal that really has none.", "With a U, an order of the d orbitals can distort a crystal far more than it really does."], "structure": {"cell": {"a": 10.745, "b": 6.199, "c": 8.303, "beta": 115.33}, "sites": [["Cs", "2a", 0, 0, 0], ["Cs", "4i", 0.2129, 0, 0.64], ["Co", "2d", 0, 0.5, 0.5], ["Co", "4i", 0.3774, 0, 0.1335], ["F", "2b", 0, 0.5, 0], ["F", "4e", 0.25, 0.25, 0], ["F", "4i", 0.2964, 0, 0.3203], ["F", "8j", 0.0114, 0.2841, 0.3215]], "relaxed_in": "r²SCAN+U (U = 2.3 eV on Co)", "starting_structure": "a measured one from the Crystallography Open Database"}, "values": {"is_altermagnet": false, "largest_spin_moment_within_a_sphere_μB": 2.64}, "ground_state": {"method": "r²SCAN+U", "program": "dft", "energy_above_hull_meV_per_atom": 0, "magnetic_order": "antiferromagnetic"}, "notes_on_the_results": {"notes": ["In the calculated order, spins are parallel out to 2.75 Å, and opposed in all of the Co2–Co2 pairs at 4.10 Å and in none at 5.50 Å. An element's sites are numbered as they come in the structure. The real crystal's pattern can be another.", "It isn't an altermagnet, since a translation takes one spin's atoms to the other's, which makes the two spins' bands the same at every k-point. None of the orders that were searched is one.", "The remaining notes are on the crystal's structure and ground state.", "The crystal's structure is within 0.1 Å of space group R-3m.", "The crystal's relaxation began in space group R-3m with 15 atoms in the primitive cell, and didn't keep that symmetry."]}}